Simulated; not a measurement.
{"material": "amorphous Ba₀.₈Ta₀.₂O₁.₃ on GaN", "family": "amorphous insulators on GaN and silicon carbide", "design": {"channel": "GaN", "host": "Ba", "guest": "Ta", "share": 0.2, "nitrogen": 0}, "what": "one periodic stack of amorphous Ba₀.₈Ta₀.₂O₁.₃ and GaN(0001), with two interfaces", "formula": "Ba32Ga120Ta8H18N120O61", "method": "Quenched from the melt with the learned potential PET-MAD, and partly relaxed in r²SCAN with the channel's inner planes held. The barriers use this stack's line-up, HSE06 edges for the channel, and dielectric-dependent PBE0 edges for the vibrating glass. The channel is two mirrored halves, whose backs are capped with hydrogen and face each other across a gap.", "check_against_measurements": {"summary": "Barriers for holes were compared with 18 photoemission values from three groups, mostly of simple oxides on GaN. A change of insulator within one group's values was 0.63 eV off, against 1.03 eV for predicting no change, but among the metal oxides alone it was hardly better than predicting no change. Barriers for electrons failed the same check (1.6 eV off, no better than no change), and oxynitrides, the interface's own dipole and the other properties are unchecked.", "properties": {"barrier for holes": {"bar": "missed, with an error in a change of 0.63 eV, where 0.5 was allowed and predicting no change gives 1.03", "least_change_taken_as_resolved": "0.65 eV"}}, "failed": {"barrier for electrons": "an error in a change of 1.63 eV, against a bar of 0.50 and 1.60 for predicting no change"}}, "known_limit": "Against 12 measured cases on GaN and SiC, ten of this method's conduction edges were within about 0.8 eV, as often high as low. MgO's was about 3 eV too low, and that of an oxide of Al and Ti 1.5 eV too high. So a change in the barrier for electrons between insulators was no better than predicting none.", "caveats": ["By our own rule, a cell is partly crystallised if its cations' strongest Bragg peak is over half a perfect crystal's. Glassy ones have 0.15 to 0.4 of it, and some lie between.", "The hybrid's gaps of these glasses can miss those of real films by about 2 eV either way. Silica's is 9.9 eV against a measured 8.9 (Afanas'ev and Stesmans, 2000), and MgO's barriers on GaN are 2.3 eV for holes and 0.1 for electrons, against a measured 1.2 and 2.8 (Supardan and colleagues, 2019)."], "quench_ps": 13.8, "partly_crystallised": false, "strongest_bragg_peak_of_the_cations": 0.274, "barriers_ev": {"electrons": 1.707, "holes": -0.112}, "r2scan_gap_at_one_k_point_ev": 1.303, "largest_force_left_ev_angstrom": 0.085, "structure_from_learned_potential": {"lattice_angstrom": [[9.567, 5.524, 0.0], [-9.567, 5.524, 0.0], [0.0, 0.0, 50.334]], "sites_fractional": [["Ga", 0.0018, 0.5003, 0.5624], ["Ga", 0.1668, 0.834, 0.5499], ["Ga", 0.9989, 0.0018, 0.5583], ["Ga", 0.1671, 0.3327, 0.5582], ["Ga", 0.3341, 0.6665, 0.558], ["Ga", 0.3315, 0.1675, 0.5574], ["Ga", 0.4995, 0.5001, 0.5492], ["Ga", 0.6649, 0.833, 0.558], ["Ga", 0.4994, 0.9986, 0.5573], ["Ga", 0.6644, 0.3309, 0.5615], ["Ga", 0.8337, 0.669, 0.5622], ["Ga", 0.8331, 0.1663, 0.5496], ["N", 0.1645, 0.6644, 0.545], ["N", 0.3338, 0.0015, 0.5437], ["N", 0.1648, 0.1662, 0.5445], ["N", 0.3318, 0.4994, 0.5435], ["N", 0.4993, 0.8324, 0.5445], ["N", 0.5024, 0.3332, 0.5444], ["N", 0.6694, 0.6673, 0.5448], ["N", 0.8314, 0.9981, 0.5437], ["N", 0.6662, 0.1688, 0.5445], ["N", 0.8333, 0.5001, 0.5482], ["N", 0.9977, 0.8327, 0.5452], ["N", 0.0005, 0.3361, 0.545], ["Ga", 0.1659, 0.664, 0.5056], ["Ga", 0.3349, 0.0016, 0.5048], ["Ga", 0.1663, 0.1666, 0.5061], ["Ga", 0.3314, 0.4999, 0.5048], ["Ga", 0.5, 0.833, 0.5061], ["Ga", 0.501, 0.3315, 0.5053], ["Ga", 0.6697, 0.6688, 0.5055], ["Ga", 0.8332, 0.9982, 0.5049], ["Ga", 0.665, 0.1676, 0.5053], ["Ga", 0.8335, 0.5001, 0.5083], ["Ga", 0.9973, 0.8328, 0.5056], ["Ga", 0.0021, 0.3363, 0.5056], ["N", 0.0, 0.5, 0.4931], ["N", 0.1667, 0.8333, 0.4931], ["N", 0.0, 0.0, 0.4931], ["N", 0.1667, 0.3333, 0.4931], ["N", 0.3333, 0.6667, 0.4931], ["N", 0.3333, 0.1667, 0.4931], ["N", 0.5, 0.5, 0.4931], ["N", 0.6667, 0.8333, 0.4931], ["N", 0.5, 0.0, 0.4931], ["N", 0.6667, 0.3333, 0.4931], ["N", 0.8333, 0.6667, 0.4931], ["N", 0.8333, 0.1667, 0.4931], ["Ga", 0.0, 0.5, 0.4542], ["Ga", 0.1667, 0.8333, 0.4542], ["Ga", 0.0, 0.0, 0.4542], ["Ga", 0.1667, 0.3333, 0.4542], ["Ga", 0.3333, 0.6667, 0.4542], ["Ga", 0.3333, 0.1667, 0.4542], ["Ga", 0.5, 0.5, 0.4542], ["Ga", 0.6667, 0.8333, 0.4542], ["Ga", 0.5, 0.0, 0.4542], ["Ga", 0.6667, 0.3333, 0.4542], ["Ga", 0.8333, 0.6667, 0.4542], ["Ga", 0.8333, 0.1667, 0.4542], ["N", 0.1667, 0.6667, 0.4415], ["N", 0.3333, 1.0, 0.4415], ["N", 0.1667, 0.1667, 0.4415], ["N", 0.3333, 0.5, 0.4415], ["N", 0.5, 0.8333, 0.4415], ["N", 0.5, 0.3333, 0.4415], ["N", 0.6667, 0.6667, 0.4415], ["N", 0.8333, 1.0, 0.4415], ["N", 0.6667, 0.1667, 0.4415], ["N", 0.8333, 0.5, 0.4415], ["N", 0.0, 0.8333, 0.4415], ["N", 1.0, 0.3333, 0.4415], ["Ga", 0.1667, 0.6667, 0.4026], ["Ga", 0.3333, 1.0, 0.4026], ["Ga", 0.1667, 0.1667, 0.4026], ["Ga", 0.3333, 0.5, 0.4026], ["Ga", 0.5, 0.8333, 0.4026], ["Ga", 0.5, 0.3333, 0.4026], ["Ga", 0.6667, 0.6667, 0.4026], ["Ga", 0.8333, 1.0, 0.4026], ["Ga", 0.6667, 0.1667, 0.4026], ["Ga", 0.8333, 0.5, 0.4026], ["Ga", 0.0, 0.8333, 0.4026], ["Ga", 1.0, 0.3333, 0.4026], ["N", 0.0, 0.5, 0.3899], ["N", 0.1667, 0.8333, 0.3899], ["N", 0.0, 0.0, 0.3899], ["N", 0.1667, 0.3333, 0.3899], ["N", 0.3333, 0.6667, 0.3899], ["N", 0.3333, 0.1667, 0.3899], ["N", 0.5, 0.5, 0.3899], ["N", 0.6667, 0.8333, 0.3899], ["N", 0.5, 0.0, 0.3899], ["N", 0.6667, 0.3333, 0.3899], ["N", 0.8333, 0.6667, 0.3899], ["N", 0.8333, 0.1667, 0.3899], ["Ga", 0.0, 0.5, 0.351], ["Ga", 0.1667, 0.8333, 0.351], ["Ga", 0.0, 0.0, 0.351], ["Ga", 0.1667, 0.3333, 0.351], ["Ga", 0.3333, 0.6667, 0.351], ["Ga", 0.3333, 0.1667, 0.351], ["Ga", 0.5, 0.5, 0.351], ["Ga", 0.6667, 0.8333, 0.351], ["Ga", 0.5, 0.0, 0.351], ["Ga", 0.6667, 0.3333, 0.351], ["Ga", 0.8333, 0.6667, 0.351], ["Ga", 0.8333, 0.1667, 0.351], ["N", 0.1667, 0.6667, 0.3383], ["N", 0.3333, 1.0, 0.3383], ["N", 0.1667, 0.1667, 0.3383], ["N", 0.3333, 0.5, 0.3383], ["N", 0.5, 0.8333, 0.3383], ["N", 0.5, 0.3333, 0.3383], ["N", 0.6667, 0.6667, 0.3383], ["N", 0.8333, 1.0, 0.3383], ["N", 0.6667, 0.1667, 0.3383], ["N", 0.8333, 0.5, 0.3383], ["N", 0.0, 0.8333, 0.3383], ["N", 1.0, 0.3333, 0.3383], ["H", 0.3333, 1.0, 0.3181], ["H", 0.1667, 0.1667, 0.3181], ["H", 0.3333, 0.5, 0.3181], ["H", 0.5, 0.8333, 0.3181], ["H", 0.6667, 0.6667, 0.3181], ["H", 0.6667, 0.1667, 0.3181], ["H", 0.8333, 0.5, 0.3181], ["H", 0.0, 0.8333, 0.3181], ["H", 1.0, 0.3333, 0.3181], ["Ga", 0.9996, 0.4998, 0.9972], ["Ga", 0.1597, 0.8422, 0.0018], ["Ga", 0.0202, 0.9919, 0.0017], ["Ga", 0.1682, 0.3272, 0.997], ["Ga", 0.3306, 0.6809, 0.9987], ["Ga", 0.3497, 0.1678, 0.0007], ["Ga", 0.4975, 0.5076, 0.9993], ["Ga", 0.6793, 0.8349, 0.9982], ["Ga", 0.5018, 0.0017, 0.0076], ["Ga", 0.6446, 0.3174, 0.0003], ["Ga", 0.8234, 0.6561, 0.9999], ["Ga", 0.8358, 0.1681, 0.9974], ["N", 0.1607, 0.6718, 0.0123], ["N", 0.3333, 0.9973, 0.0145], ["N", 0.1783, 0.1674, 0.0124], ["N", 0.3279, 0.5065, 0.0104], ["N", 0.5092, 0.8366, 0.0122], ["N", 0.4973, 0.3435, 0.0145], ["N", 0.6643, 0.6669, 0.0132], ["N", 0.8481, 0.0038, 0.0103], ["N", 0.6706, 0.1668, 0.0136], ["N", 0.823, 0.486, 0.0105], ["N", 0.9867, 0.8173, 0.0156], ["N", 0.0031, 0.3332, 0.0108], ["Ga", 0.1652, 0.6665, 0.0511], ["Ga", 0.3316, 0.9997, 0.0533], ["Ga", 0.1683, 0.1681, 0.0514], ["Ga", 0.3322, 0.5002, 0.0502], ["Ga", 0.5013, 0.8311, 0.0519], ["Ga", 0.5, 0.3356, 0.0524], ["Ga", 0.6665, 0.6665, 0.0515], ["Ga", 0.8352, 0.0007, 0.0504], ["Ga", 0.67, 0.1691, 0.0526], ["Ga", 0.8328, 0.4985, 0.0504], ["Ga", 0.9976, 0.8309, 0.0531], ["Ga", 0.001, 0.3337, 0.0501], ["N", 0.0, 0.5, 0.0643], ["N", 0.1667, 0.8333, 0.0643], ["N", 0.0, 0.0, 0.0643], ["N", 0.1667, 0.3333, 0.0643], ["N", 0.3333, 0.6667, 0.0643], ["N", 0.3333, 0.1667, 0.0643], ["N", 0.5, 0.5, 0.0643], ["N", 0.6667, 0.8333, 0.0643], ["N", 0.5, 0.0, 0.0643], ["N", 0.6667, 0.3333, 0.0643], ["N", 0.8333, 0.6667, 0.0643], ["N", 0.8333, 0.1667, 0.0643], ["Ga", 0.0, 0.5, 0.1032], ["Ga", 0.1667, 0.8333, 0.1032], ["Ga", 0.0, 0.0, 0.1032], ["Ga", 0.1667, 0.3333, 0.1032], ["Ga", 0.3333, 0.6667, 0.1032], ["Ga", 0.3333, 0.1667, 0.1032], ["Ga", 0.5, 0.5, 0.1032], ["Ga", 0.6667, 0.8333, 0.1032], ["Ga", 0.5, 0.0, 0.1032], ["Ga", 0.6667, 0.3333, 0.1032], ["Ga", 0.8333, 0.6667, 0.1032], ["Ga", 0.8333, 0.1667, 0.1032], ["N", 0.1667, 0.6667, 0.1159], ["N", 0.3333, 1.0, 0.1159], ["N", 0.1667, 0.1667, 0.1159], ["N", 0.3333, 0.5, 0.1159], ["N", 0.5, 0.8333, 0.1159], ["N", 0.5, 0.3333, 0.1159], ["N", 0.6667, 0.6667, 0.1159], ["N", 0.8333, 1.0, 0.1159], ["N", 0.6667, 0.1667, 0.1159], ["N", 0.8333, 0.5, 0.1159], ["N", 0.0, 0.8333, 0.1159], ["N", 1.0, 0.3333, 0.1159], ["Ga", 0.1667, 0.6667, 0.1548], ["Ga", 0.3333, 1.0, 0.1548], ["Ga", 0.1667, 0.1667, 0.1548], ["Ga", 0.3333, 0.5, 0.1548], ["Ga", 0.5, 0.8333, 0.1548], ["Ga", 0.5, 0.3333, 0.1548], ["Ga", 0.6667, 0.6667, 0.1548], ["Ga", 0.8333, 1.0, 0.1548], ["Ga", 0.6667, 0.1667, 0.1548], ["Ga", 0.8333, 0.5, 0.1548], ["Ga", 0.0, 0.8333, 0.1548], ["Ga", 1.0, 0.3333, 0.1548], ["N", 0.0, 0.5, 0.1675], ["N", 0.1667, 0.8333, 0.1675], ["N", 0.0, 0.0, 0.1675], ["N", 0.1667, 0.3333, 0.1675], ["N", 0.3333, 0.6667, 0.1675], ["N", 0.3333, 0.1667, 0.1675], ["N", 0.5, 0.5, 0.1675], ["N", 0.6667, 0.8333, 0.1675], ["N", 0.5, 0.0, 0.1675], ["N", 0.6667, 0.3333, 0.1675], ["N", 0.8333, 0.6667, 0.1675], ["N", 0.8333, 0.1667, 0.1675], ["Ga", 0.0, 0.5, 0.2064], ["Ga", 0.1667, 0.8333, 0.2064], ["Ga", 0.0, 0.0, 0.2064], ["Ga", 0.1667, 0.3333, 0.2064], ["Ga", 0.3333, 0.6667, 0.2064], ["Ga", 0.3333, 0.1667, 0.2064], ["Ga", 0.5, 0.5, 0.2064], ["Ga", 0.6667, 0.8333, 0.2064], ["Ga", 0.5, 0.0, 0.2064], ["Ga", 0.6667, 0.3333, 0.2064], ["Ga", 0.8333, 0.6667, 0.2064], ["Ga", 0.8333, 0.1667, 0.2064], ["N", 0.1667, 0.6667, 0.2191], ["N", 0.3333, 1.0, 0.2191], ["N", 0.1667, 0.1667, 0.2191], ["N", 0.3333, 0.5, 0.2191], ["N", 0.5, 0.8333, 0.2191], ["N", 0.5, 0.3333, 0.2191], ["N", 0.6667, 0.6667, 0.2191], ["N", 0.8333, 1.0, 0.2191], ["N", 0.6667, 0.1667, 0.2191], ["N", 0.8333, 0.5, 0.2191], ["N", 0.0, 0.8333, 0.2191], ["N", 1.0, 0.3333, 0.2191], ["H", 0.3333, 1.0, 0.2394], ["H", 0.1667, 0.1667, 0.2394], ["H", 0.3333, 0.5, 0.2394], ["H", 0.5, 0.8333, 0.2394], ["H", 0.6667, 0.6667, 0.2394], ["H", 0.6667, 0.1667, 0.2394], ["H", 0.8333, 0.5, 0.2394], ["H", 0.0, 0.8333, 0.2394], ["H", 1.0, 0.3333, 0.2394], ["Ba", 0.4475, 0.4884, 0.6874], ["O", 0.6895, 0.7434, 0.645], ["Ba", 0.4511, 0.1578, 0.7476], ["O", 0.6091, 0.3244, 0.7953], ["O", 0.2355, 0.0527, 0.7875], ["O", 0.8274, 0.3323, 0.6792], ["Ba", 0.236, 0.7271, 0.875], ["O", 0.175, 0.2946, 0.961], ["O", 0.8351, 0.6918, 0.5979], ["O", 0.8859, 0.9997, 0.7138], ["Ba", 0.8285, 0.2699, 0.627], ["Ba", 0.2525, 0.8592, 0.8107], ["O", 0.1038, 0.7634, 0.6884], ["O", 0.6923, 0.8285, 0.9618], ["Ba", 0.4115, 0.6676, 0.7471], ["Ba", 0.9116, 0.8879, 0.8046], ["O", 0.9779, 0.9007, 0.6433], ["O", 0.8136, 0.1547, 0.8942], ["O", 0.3474, 0.1785, 0.5925], ["Ba", 0.3245, 0.0085, 0.6795], ["O", 0.6546, 0.4995, 0.9183], ["Ba", 0.6815, 0.0597, 0.7877], ["O", 0.0154, 0.5189, 0.9612], ["Ba", 0.8617, 0.7672, 0.6867], ["O", 0.1245, 0.9499, 0.9733], ["O", 0.2878, 0.9646, 0.6275], ["Ba", 0.4954, 0.8315, 0.627], ["O", 0.8262, 0.7945, 0.9159], ["Ta", 0.7717, 0.898, 0.7438], ["O", 0.0616, 0.5152, 0.9008], ["Ba", 0.3401, 0.2663, 0.8127], ["O", 0.0767, 0.3582, 0.6439], ["O", 0.7247, 0.7617, 0.8447], ["O", 0.5519, 0.3879, 0.7213], ["O", 0.6888, 0.4912, 0.6723], ["O", 0.4277, 0.2402, 0.6439], ["O", 0.2388, 0.0619, 0.7221], ["Ta", 0.6665, 0.6568, 0.9376], ["Ta", 0.1625, 0.0548, 0.8711], ["O", 0.8162, 0.6587, 0.9635], ["Ba", 0.5669, 0.112, 0.8642], ["O", 0.8867, 0.8097, 0.7542], ["O", 0.501, 0.0112, 0.5924], ["O", 0.0832, 0.1262, 0.8477], ["O", 0.3654, 0.4925, 0.6351], ["O", 0.0848, 0.8598, 0.8676], ["Ba", 0.7224, 0.0691, 0.6881], ["O", 0.5043, 0.938, 0.826], ["O", 0.2492, 0.4597, 0.7163], ["O", 0.3449, 0.136, 0.8593], ["O", 0.5647, 0.0882, 0.6441], ["Ba", 0.5415, 0.9359, 0.9425], ["Ta", 0.8265, 0.879, 0.6213], ["Ba", 0.125, 0.4805, 0.791], ["Ba", 0.0656, 0.7333, 0.6276], ["O", 0.1623, 0.1136, 0.9057], ["O", 0.3258, 0.6496, 0.5932], ["O", 0.7305, 0.3986, 0.8519], ["Ba", 0.4935, 0.689, 0.8199], ["Ta", 0.2106, 0.498, 0.6212], ["Ta", 0.4568, 0.1267, 0.6187], ["Ba", 0.0872, 0.5178, 0.6877], ["Ta", 0.704, 0.3801, 0.699], ["Ba", 0.0397, 0.745, 0.9391], ["Ba", 0.3999, 0.2867, 0.9358], ["Ta", 0.7716, 0.4105, 0.816], ["O", 0.8101, 0.0275, 0.6345], ["O", 0.5087, 0.5167, 0.9625], ["O", 0.4968, 0.1969, 0.9732], ["O", 0.8033, 0.1583, 0.9616], ["Ba", 0.1641, 0.1673, 0.628], ["O", 0.9769, 0.9972, 0.5935], ["O", 0.8816, 0.5938, 0.8053], ["O", 0.6359, 0.9628, 0.74], ["O", 0.3503, 0.4696, 0.7865], ["O", 0.2305, 0.6466, 0.6437], ["O", 0.8407, 0.5049, 0.7229], ["Ba", 0.0032, 0.3267, 0.8637], ["O", 0.4618, 0.9151, 0.8957], ["O", 0.6729, 0.8265, 0.5934], ["O", 0.3309, 0.7436, 0.9648], ["Ba", 0.8295, 0.3526, 0.9293], ["O", 0.2403, 0.7263, 0.7708], ["Ba", 0.2477, 0.5293, 0.9377], ["Ba", 0.9501, 0.0607, 0.9398], ["Ba", 0.6847, 0.5593, 0.7582], ["O", 0.2098, 0.5803, 0.8356], ["O", 0.6574, 0.7984, 0.7794], ["Ba", 0.1205, 0.1882, 0.7377], ["O", 0.8647, 0.3096, 0.8125], ["O", 0.6505, 0.724, 0.7229], ["O", 0.6386, 0.3039, 0.5975], ["O", 0.585, 0.1788, 0.7055], ["O", 0.1713, 0.3464, 0.5934], ["O", 0.5345, 0.6837, 0.9178], ["Ba", 0.5969, 0.4971, 0.6235], ["Ba", 0.0989, 0.8006, 0.7391], ["O", 0.0242, 0.4999, 0.5982], ["Ba", 0.8131, 0.6429, 0.8734], ["Ba", 0.6844, 0.884, 0.8836], ["O", 0.8942, 0.0562, 0.7694]]}, "structure_after_r2scan": {"lattice_angstrom": [[9.567, 5.524, 0.0], [-9.567, 5.524, 0.0], [0.0, 0.0, 50.334]], "sites_fractional": [["Ga", 0.002, 0.5001, 0.5626], ["Ga", 0.1677, 0.8342, 0.5506], ["Ga", 0.9996, 0.0018, 0.5587], ["Ga", 0.1675, 0.3324, 0.5585], ["Ga", 0.3347, 0.6662, 0.5583], ["Ga", 0.332, 0.1673, 0.5577], ["Ga", 0.4995, 0.5, 0.55], ["Ga", 0.6656, 0.8327, 0.5584], ["Ga", 0.5, 0.9981, 0.5575], ["Ga", 0.6648, 0.3303, 0.5616], ["Ga", 0.8346, 0.669, 0.5624], ["Ga", 0.8337, 0.1659, 0.5503], ["N", 0.1654, 0.6646, 0.5452], ["N", 0.3345, 0.0015, 0.5438], ["N", 0.1655, 0.1662, 0.5446], ["N", 0.332, 0.4992, 0.5437], ["N", 0.5, 0.832, 0.5445], ["N", 0.5027, 0.3332, 0.5446], ["N", 0.6698, 0.6671, 0.5449], ["N", 0.832, 0.998, 0.5438], ["N", 0.6667, 0.1684, 0.5446], ["N", 0.8337, 0.4999, 0.5481], ["N", 0.9985, 0.8331, 0.5453], ["N", 0.001, 0.3358, 0.5451], ["Ga", 0.166, 0.6642, 0.506], ["Ga", 0.3348, 0.0015, 0.5052], ["Ga", 0.1663, 0.1667, 0.5064], ["Ga", 0.3316, 0.4999, 0.5052], ["Ga", 0.5001, 0.833, 0.5064], ["Ga", 0.501, 0.3317, 0.5056], ["Ga", 0.6696, 0.6687, 0.5059], ["Ga", 0.8332, 0.9983, 0.5053], ["Ga", 0.6652, 0.1676, 0.5056], ["Ga", 0.8335, 0.5001, 0.5085], ["Ga", 0.9975, 0.8329, 0.506], ["Ga", 0.0021, 0.3361, 0.506], ["N", 0.0, 0.5, 0.4931], ["N", 0.1667, 0.8333, 0.4931], ["N", 0.0, 0.0, 0.4931], ["N", 0.1667, 0.3333, 0.4931], ["N", 0.3333, 0.6667, 0.4931], ["N", 0.3333, 0.1667, 0.4931], ["N", 0.5, 0.5, 0.4931], ["N", 0.6667, 0.8333, 0.4931], ["N", 0.5, 0.0, 0.4931], ["N", 0.6667, 0.3333, 0.4931], ["N", 0.8333, 0.6667, 0.4931], ["N", 0.8333, 0.1667, 0.4931], ["Ga", 0.0, 0.5, 0.4542], ["Ga", 0.1667, 0.8333, 0.4542], ["Ga", 0.0, 0.0, 0.4542], ["Ga", 0.1667, 0.3333, 0.4542], ["Ga", 0.3333, 0.6667, 0.4542], ["Ga", 0.3333, 0.1667, 0.4542], ["Ga", 0.5, 0.5, 0.4542], ["Ga", 0.6667, 0.8333, 0.4542], ["Ga", 0.5, 0.0, 0.4542], ["Ga", 0.6667, 0.3333, 0.4542], ["Ga", 0.8333, 0.6667, 0.4542], ["Ga", 0.8333, 0.1667, 0.4542], ["N", 0.1667, 0.6667, 0.4415], ["N", 0.3333, 1.0, 0.4415], ["N", 0.1667, 0.1667, 0.4415], ["N", 0.3333, 0.5, 0.4415], ["N", 0.5, 0.8333, 0.4415], ["N", 0.5, 0.3333, 0.4415], ["N", 0.6667, 0.6667, 0.4415], ["N", 0.8333, 1.0, 0.4415], ["N", 0.6667, 0.1667, 0.4415], ["N", 0.8333, 0.5, 0.4415], ["N", 0.0, 0.8333, 0.4415], ["N", 1.0, 0.3333, 0.4415], ["Ga", 0.1667, 0.6667, 0.4026], ["Ga", 0.3333, 1.0, 0.4026], ["Ga", 0.1667, 0.1667, 0.4026], ["Ga", 0.3333, 0.5, 0.4026], ["Ga", 0.5, 0.8333, 0.4026], ["Ga", 0.5, 0.3333, 0.4026], ["Ga", 0.6667, 0.6667, 0.4026], ["Ga", 0.8333, 1.0, 0.4026], ["Ga", 0.6667, 0.1667, 0.4026], ["Ga", 0.8333, 0.5, 0.4026], ["Ga", 0.0, 0.8333, 0.4026], ["Ga", 1.0, 0.3333, 0.4026], ["N", 0.0, 0.5, 0.3899], ["N", 0.1667, 0.8333, 0.3899], ["N", 0.0, 0.0, 0.3899], ["N", 0.1667, 0.3333, 0.3899], ["N", 0.3333, 0.6667, 0.3899], ["N", 0.3333, 0.1667, 0.3899], ["N", 0.5, 0.5, 0.3899], ["N", 0.6667, 0.8333, 0.3899], ["N", 0.5, 0.0, 0.3899], ["N", 0.6667, 0.3333, 0.3899], ["N", 0.8333, 0.6667, 0.3899], ["N", 0.8333, 0.1667, 0.3899], ["Ga", 0.0, 0.5, 0.351], ["Ga", 0.1667, 0.8333, 0.351], ["Ga", 0.0, 0.0, 0.351], ["Ga", 0.1667, 0.3333, 0.351], ["Ga", 0.3333, 0.6667, 0.351], ["Ga", 0.3333, 0.1667, 0.351], ["Ga", 0.5, 0.5, 0.351], ["Ga", 0.6667, 0.8333, 0.351], ["Ga", 0.5, 0.0, 0.351], ["Ga", 0.6667, 0.3333, 0.351], ["Ga", 0.8333, 0.6667, 0.351], ["Ga", 0.8333, 0.1667, 0.351], ["N", 0.1667, 0.6667, 0.3383], ["N", 0.3333, 1.0, 0.3383], ["N", 0.1667, 0.1667, 0.3383], ["N", 0.3333, 0.5, 0.3383], ["N", 0.5, 0.8333, 0.3383], ["N", 0.5, 0.3333, 0.3383], ["N", 0.6667, 0.6667, 0.3383], ["N", 0.8333, 1.0, 0.3383], ["N", 0.6667, 0.1667, 0.3383], ["N", 0.8333, 0.5, 0.3383], ["N", 0.0, 0.8333, 0.3383], ["N", 1.0, 0.3333, 0.3383], ["H", 0.3333, 1.0, 0.3181], ["H", 0.1667, 0.1667, 0.3181], ["H", 0.3333, 0.5, 0.3181], ["H", 0.5, 0.8333, 0.3181], ["H", 0.6667, 0.6667, 0.3181], ["H", 0.6667, 0.1667, 0.3181], ["H", 0.8333, 0.5, 0.3181], ["H", 0.0, 0.8333, 0.3181], ["H", 1.0, 0.3333, 0.3181], ["Ga", 0.9989, 0.5007, 0.9972], ["Ga", 0.1612, 0.8425, 0.0016], ["Ga", 0.0204, 0.9921, 0.0011], ["Ga", 0.1678, 0.3282, 0.9969], ["Ga", 0.3308, 0.6809, 0.9989], ["Ga", 0.349, 0.1678, 0.0002], ["Ga", 0.4979, 0.5081, 0.9995], ["Ga", 0.6786, 0.835, 0.9982], ["Ga", 0.5016, 0.0018, 0.0071], ["Ga", 0.6439, 0.318, 1.0], ["Ga", 0.8236, 0.6576, 0.9999], ["Ga", 0.8354, 0.1691, 0.9975], ["N", 0.1611, 0.6722, 0.0125], ["N", 0.3338, 0.9984, 0.0145], ["N", 0.1778, 0.1675, 0.0122], ["N", 0.328, 0.5066, 0.0106], ["N", 0.5094, 0.8371, 0.0124], ["N", 0.4967, 0.3433, 0.0144], ["N", 0.6647, 0.6678, 0.0134], ["N", 0.848, 0.0042, 0.0104], ["N", 0.6696, 0.1674, 0.0136], ["N", 0.8226, 0.4872, 0.0106], ["N", 0.9878, 0.8184, 0.0155], ["N", 0.0029, 0.3342, 0.011], ["Ga", 0.1651, 0.6667, 0.051], ["Ga", 0.3318, 0.9999, 0.0531], ["Ga", 0.1684, 0.168, 0.0511], ["Ga", 0.3321, 0.5003, 0.0501], ["Ga", 0.5014, 0.8314, 0.0518], ["Ga", 0.4999, 0.3355, 0.0522], ["Ga", 0.6666, 0.6666, 0.0514], ["Ga", 0.8356, 0.0008, 0.0502], ["Ga", 0.6696, 0.1691, 0.0524], ["Ga", 0.8324, 0.4984, 0.0502], ["Ga", 0.9976, 0.8311, 0.0529], ["Ga", 0.001, 0.3339, 0.05], ["N", 0.0, 0.5, 0.0643], ["N", 0.1667, 0.8333, 0.0643], ["N", 0.0, 0.0, 0.0643], ["N", 0.1667, 0.3333, 0.0643], ["N", 0.3333, 0.6667, 0.0643], ["N", 0.3333, 0.1667, 0.0643], ["N", 0.5, 0.5, 0.0643], ["N", 0.6667, 0.8333, 0.0643], ["N", 0.5, 0.0, 0.0643], ["N", 0.6667, 0.3333, 0.0643], ["N", 0.8333, 0.6667, 0.0643], ["N", 0.8333, 0.1667, 0.0643], ["Ga", 0.0, 0.5, 0.1032], ["Ga", 0.1667, 0.8333, 0.1032], ["Ga", 0.0, 0.0, 0.1032], ["Ga", 0.1667, 0.3333, 0.1032], ["Ga", 0.3333, 0.6667, 0.1032], ["Ga", 0.3333, 0.1667, 0.1032], ["Ga", 0.5, 0.5, 0.1032], ["Ga", 0.6667, 0.8333, 0.1032], ["Ga", 0.5, 0.0, 0.1032], ["Ga", 0.6667, 0.3333, 0.1032], ["Ga", 0.8333, 0.6667, 0.1032], ["Ga", 0.8333, 0.1667, 0.1032], ["N", 0.1667, 0.6667, 0.1159], ["N", 0.3333, 1.0, 0.1159], ["N", 0.1667, 0.1667, 0.1159], ["N", 0.3333, 0.5, 0.1159], ["N", 0.5, 0.8333, 0.1159], ["N", 0.5, 0.3333, 0.1159], ["N", 0.6667, 0.6667, 0.1159], ["N", 0.8333, 1.0, 0.1159], ["N", 0.6667, 0.1667, 0.1159], ["N", 0.8333, 0.5, 0.1159], ["N", 0.0, 0.8333, 0.1159], ["N", 1.0, 0.3333, 0.1159], ["Ga", 0.1667, 0.6667, 0.1548], ["Ga", 0.3333, 1.0, 0.1548], ["Ga", 0.1667, 0.1667, 0.1548], ["Ga", 0.3333, 0.5, 0.1548], ["Ga", 0.5, 0.8333, 0.1548], ["Ga", 0.5, 0.3333, 0.1548], ["Ga", 0.6667, 0.6667, 0.1548], ["Ga", 0.8333, 1.0, 0.1548], ["Ga", 0.6667, 0.1667, 0.1548], ["Ga", 0.8333, 0.5, 0.1548], ["Ga", 0.0, 0.8333, 0.1548], ["Ga", 1.0, 0.3333, 0.1548], ["N", 0.0, 0.5, 0.1675], ["N", 0.1667, 0.8333, 0.1675], ["N", 0.0, 0.0, 0.1675], ["N", 0.1667, 0.3333, 0.1675], ["N", 0.3333, 0.6667, 0.1675], ["N", 0.3333, 0.1667, 0.1675], ["N", 0.5, 0.5, 0.1675], ["N", 0.6667, 0.8333, 0.1675], ["N", 0.5, 0.0, 0.1675], ["N", 0.6667, 0.3333, 0.1675], ["N", 0.8333, 0.6667, 0.1675], ["N", 0.8333, 0.1667, 0.1675], ["Ga", 0.0, 0.5, 0.2064], ["Ga", 0.1667, 0.8333, 0.2064], ["Ga", 0.0, 0.0, 0.2064], ["Ga", 0.1667, 0.3333, 0.2064], ["Ga", 0.3333, 0.6667, 0.2064], ["Ga", 0.3333, 0.1667, 0.2064], ["Ga", 0.5, 0.5, 0.2064], ["Ga", 0.6667, 0.8333, 0.2064], ["Ga", 0.5, 0.0, 0.2064], ["Ga", 0.6667, 0.3333, 0.2064], ["Ga", 0.8333, 0.6667, 0.2064], ["Ga", 0.8333, 0.1667, 0.2064], ["N", 0.1667, 0.6667, 0.2191], ["N", 0.3333, 1.0, 0.2191], ["N", 0.1667, 0.1667, 0.2191], ["N", 0.3333, 0.5, 0.2191], ["N", 0.5, 0.8333, 0.2191], ["N", 0.5, 0.3333, 0.2191], ["N", 0.6667, 0.6667, 0.2191], ["N", 0.8333, 1.0, 0.2191], ["N", 0.6667, 0.1667, 0.2191], ["N", 0.8333, 0.5, 0.2191], ["N", 0.0, 0.8333, 0.2191], ["N", 1.0, 0.3333, 0.2191], ["H", 0.3333, 1.0, 0.2394], ["H", 0.1667, 0.1667, 0.2394], ["H", 0.3333, 0.5, 0.2394], ["H", 0.5, 0.8333, 0.2394], ["H", 0.6667, 0.6667, 0.2394], ["H", 0.6667, 0.1667, 0.2394], ["H", 0.8333, 0.5, 0.2394], ["H", 0.0, 0.8333, 0.2394], ["H", 1.0, 0.3333, 0.2394], ["Ba", 0.4532, 0.4865, 0.6877], ["O", 0.6924, 0.7426, 0.6451], ["Ba", 0.4568, 0.1564, 0.7475], ["O", 0.6132, 0.3212, 0.7945], ["O", 0.2444, 0.0509, 0.7868], ["O", 0.8306, 0.3272, 0.6791], ["Ba", 0.2338, 0.7248, 0.8747], ["O", 0.1745, 0.2977, 0.9611], ["O", 0.8379, 0.693, 0.598], ["O", 0.8894, 0.9972, 0.7142], ["Ba", 0.8313, 0.2689, 0.6272], ["Ba", 0.2585, 0.8628, 0.8107], ["O", 0.106, 0.7619, 0.6886], ["O", 0.6904, 0.8299, 0.9619], ["Ba", 0.4132, 0.6613, 0.7477], ["Ba", 0.91, 0.8836, 0.8047], ["O", 0.9808, 0.9005, 0.6433], ["O", 0.8188, 0.1503, 0.8964], ["O", 0.3472, 0.1768, 0.5927], ["Ba", 0.3277, 0.0068, 0.6796], ["O", 0.6553, 0.5021, 0.919], ["Ba", 0.6832, 0.0579, 0.7878], ["O", 0.014, 0.5223, 0.9614], ["Ba", 0.8655, 0.7658, 0.6871], ["O", 0.1282, 0.9502, 0.9733], ["O", 0.2898, 0.9626, 0.6276], ["Ba", 0.4985, 0.8309, 0.6276], ["O", 0.8234, 0.7978, 0.9162], ["Ta", 0.7734, 0.8952, 0.7439], ["O", 0.0585, 0.5137, 0.9009], ["Ba", 0.3421, 0.2649, 0.812], ["O", 0.0807, 0.3576, 0.6441], ["O", 0.7216, 0.7588, 0.8453], ["O", 0.5569, 0.3861, 0.7207], ["O", 0.6968, 0.4905, 0.6722], ["O", 0.4306, 0.2393, 0.644], ["O", 0.2441, 0.0619, 0.7218], ["Ta", 0.6656, 0.6598, 0.9378], ["Ta", 0.1612, 0.0535, 0.8704], ["O", 0.8159, 0.6619, 0.9637], ["Ba", 0.5654, 0.1112, 0.8643], ["O", 0.8908, 0.8078, 0.7543], ["O", 0.5015, 0.0084, 0.5925], ["O", 0.0825, 0.1209, 0.8462], ["O", 0.3695, 0.4912, 0.6349], ["O", 0.081, 0.8578, 0.8688], ["Ba", 0.7242, 0.0635, 0.6881], ["O", 0.5081, 0.9354, 0.8275], ["O", 0.2513, 0.4541, 0.7164], ["O", 0.3421, 0.1278, 0.8583], ["O", 0.5679, 0.0879, 0.6437], ["Ba", 0.5421, 0.9382, 0.9424], ["Ta", 0.8292, 0.8786, 0.6216], ["Ba", 0.1228, 0.4787, 0.7919], ["Ba", 0.0668, 0.7306, 0.6285], ["O", 0.1654, 0.1251, 0.9041], ["O", 0.3281, 0.649, 0.5934], ["O", 0.7155, 0.3946, 0.8519], ["Ba", 0.4919, 0.6856, 0.8196], ["Ta", 0.2153, 0.4975, 0.6216], ["Ta", 0.458, 0.1248, 0.6189], ["Ba", 0.0886, 0.5138, 0.6883], ["Ta", 0.7077, 0.3757, 0.6989], ["Ba", 0.0366, 0.747, 0.9385], ["Ba", 0.4001, 0.2932, 0.9355], ["Ta", 0.7696, 0.407, 0.8167], ["O", 0.8134, 0.0269, 0.635], ["O", 0.5091, 0.5199, 0.963], ["O", 0.4965, 0.1997, 0.9728], ["O", 0.8016, 0.1611, 0.9621], ["Ba", 0.1659, 0.1669, 0.6288], ["O", 0.9788, 0.9995, 0.5937], ["O", 0.883, 0.5907, 0.8067], ["O", 0.6382, 0.959, 0.74], ["O", 0.3464, 0.4668, 0.7868], ["O", 0.2349, 0.6456, 0.644], ["O", 0.8435, 0.4946, 0.7233], ["Ba", 0.0065, 0.3213, 0.8637], ["O", 0.4577, 0.9151, 0.8965], ["O", 0.6748, 0.8273, 0.5936], ["O", 0.3312, 0.7457, 0.9653], ["Ba", 0.8289, 0.3529, 0.9287], ["O", 0.2453, 0.7249, 0.7719], ["Ba", 0.245, 0.5325, 0.9373], ["Ba", 0.9472, 0.0693, 0.9378], ["Ba", 0.692, 0.557, 0.7579], ["O", 0.2093, 0.5702, 0.8373], ["O", 0.6595, 0.7948, 0.7797], ["Ba", 0.1231, 0.1863, 0.7377], ["O", 0.8634, 0.3059, 0.8151], ["O", 0.6524, 0.7209, 0.7232], ["O", 0.6395, 0.3023, 0.5974], ["O", 0.5878, 0.1744, 0.7051], ["O", 0.1724, 0.3456, 0.5936], ["O", 0.53, 0.6814, 0.9182], ["Ba", 0.6016, 0.4962, 0.6237], ["Ba", 0.1067, 0.8044, 0.7395], ["O", 0.0234, 0.5002, 0.5982], ["Ba", 0.8109, 0.6407, 0.8734], ["Ba", 0.6786, 0.8807, 0.8831], ["O", 0.8943, 0.0535, 0.7696]]}, "definitions": "The barrier for holes is the channel's valence edge less the insulator's, and that for electrons is the insulator's conduction edge less the channel's. By our own rule, the glass's valence edge passes over one filled level for every 20 anions, which in oxides usually puts it 0.2 to 0.7 eV under the highest, and with nitrogen can put it further. Its conduction edge passes over up to as many empty levels that are spread over fewer than ten atoms.", "run_times": ["r²SCAN and HSE06 on the channel's crystal (4 atoms): 11 s on 16 vCPUs (Intel Xeon).", "melt, quench and vibrations of the glass with PET-MAD, 6 runs (92 atoms): 702 to 2,496 s each on 4 vCPUs (AMD EPYC, Intel Xeon).", "r²SCAN relaxation of the glass in the DFT code, 6 runs (92 atoms): 382 to 1,704 s each on 16 vCPUs (Intel Xeon).", "levels of the glass in the DFT code, once with HSE06 and twice with dielectric-dependent PBE0, 6 runs (92 atoms): 445 to 846 s each on 16 vCPUs (Intel Xeon).", "melt and quench of the insulator on the channel with PET-MAD, 10 runs (269 atoms): 877 to 1,383 s each on 16 vCPUs (AMD EPYC, Intel Xeon).", "r²SCAN relaxation of the stack in the DFT code, 10 runs (359 atoms): 505 to 1,134 s each on 16 vCPUs (Intel Xeon)."]}